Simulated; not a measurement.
{"formula": "Ra2MnNbO6", "space_group": "I4/mmm", "property": "band gap", "method": {"name": "HSE06, without phonons or spin–orbit coupling, but for the values that name the coupling", "program": "dft", "known_error": "In our tests on 44 magnetic insulators of 3d metals, HSE06 missed the measured gap, mostly an edge of absorption, by 0.7 eV on average, and was usually too wide."}, "notes": ["Whether the gap is direct is judged in the zone of the magnetic cell, which is twice as large as the crystal's primitive cell and folds its bands.", "Excitations within a partly filled d shell can absorb light far below this gap.", "That is with the moments along c, and is only an estimate, since a magnet's band edges may be other states in the two methods.", "The remaining notes are on the crystal's structure and ground state.", "Nearly all the compounds of Ra from which the hull is built are copies of like elements' compounds, so a missing competing phase is likelier than usual.", "r²SCAN+U can choose the wrong magnetic order, or give one to a crystal that really has none."], "caution": "The crystal's structure or ground state is in some doubt; see the notes after the results.", "values": {"band_gap_eV": 2.67, "gap_type": "indirect", "least_direct_gap_eV": 2.9, "band_gap_with_spin_orbit_eV": 2.67, "sizes_of_the_largest_moments_within_atomic_spheres_μB": {"Mn": 3.35}}, "structure": {"cell": {"a": 5.645, "c": 8.876}, "sites": [["Ra", "4d", 0, 0.5, 0.25], ["Mn", "2a", 0, 0, 0], ["Nb", "2b", 0, 0, 0.5], ["O", "4e", 0, 0, 0.2788], ["O", "8h", 0.245, 0.245, 0]], "relaxed_in": "r²SCAN+U (U = 1.7 eV on Mn)", "starting_structure": "a guess, made by putting other elements into another crystal's structure, with its cell estimated from like compounds, by learned potentials and a fit to DFT's volumes"}, "ground_state": {"method": "r²SCAN+U", "program": "dft", "energy_above_hull_meV_per_atom": 29, "band_gap_eV": 1.25, "band_gap_with_spin_orbit_eV": 1.25, "magnetic_order": "antiferromagnetic"}, "notes_on_the_results": {"notes": ["Spin–orbit coupling doesn't change the gap in r²SCAN+U on this structure, and so is taken not to change HSE06's.", "The remaining notes are on the crystal's structure and ground state.", "In rougher runs, whose k-points may differ, another magnetic order lies only 1.0 meV per Mn above the one that is given, and has a gap in r²SCAN+U that is about 0.7 eV wider."]}, "run_times": {"this_property": ["HSE06 single point with band energies (20 atoms, 3×3×3 k-mesh, bands at 3 k-points, spin-polarised): 40 s on 32 vCPUs (Intel Xeon)."]}}